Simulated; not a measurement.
{"formula": "HoCu3Fe4O12", "space_group": "Im-3", "property": "altermagnetism and spin splitting", "method": {"name": "r²SCAN+U (U = 3 eV on Cu and 2.5 eV on Fe)", "program": "our DFT code", "known_error": "Its classing of a given order agreed with a second analysis for all 137 antiferromagnets in our tests, so it is as sure as the calculated order and structure."}, "notes": ["In the calculated order, spins are opposed in all of the Fe–Fe pairs at 3.68 Å and in none at 5.20 Å. The real crystal's pattern can be another.", "The class leaves out the moments of the 4f electrons that are held in the core, and so holds only while those have no order of their own.", "The remaining notes are on the crystal's structure and ground state.", "The measured crystal that matches it was made under high pressure, and may be only metastable at normal pressure.", "Ho is calculated as trivalent, with its 4f electrons held in the core, so their moment and levels are left out. Its PAW file is pslibrary's, regenerated with an added f projector that was set by agreement with VASP.", "In our tests on oxides, the gap in r²SCAN with a U missed measured ones by 0.5 eV on average, and was about as often too wide as too narrow.", "r²SCAN+U can choose the wrong magnetic order, or give one to a crystal that really has none."], "structure": {"cell": {"a": 7.359}, "sites": [["Ho", "2a", 0, 0, 0], ["Cu", "6b", 0, 0.5, 0.5], ["Fe", "8c", 0.25, 0.25, 0.25], ["O", "24g", 0, 0.1649, 0.307]], "relaxed_in": "r²SCAN+U (U = 3 eV on Cu and 2.5 eV on Fe)", "starting_structure": "a measured one from the Crystallography Open Database"}, "values": {"is_altermagnet_without_4f_moments": false, "largest_spin_moment_within_a_sphere_without_4f_moments_μB": 3.89, "best_other_order_less_best_altermagnet_meV_per_magnetic_atom": -59}, "ground_state": {"method": "r²SCAN+U", "program": "our DFT code", "energy_above_hull_meV_per_atom": 51, "magnetic_order_without_4f_moments": "antiferromagnetic"}, "notes_on_the_results": {"notes": ["It isn't an altermagnet, since a translation takes one spin's atoms to the other's, which makes the two spins' bands the same at every k-point. Of the orders that were searched, the best altermagnet lies 59 meV per Fe higher. That compares the best order of each sort on the structure and k-points of the search's rougher runs, and so leaves out what each gains by relaxing."]}}